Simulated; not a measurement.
{"formula": "Ni4As3Se5", "space_group": "R3", "property": "electric field gradients and quadrupole couplings", "method": {"name": "r²SCAN", "program": "our DFT code", "known_error": "In our tests on 74 crystals, none a known magnet or with a U, 83 quadrupole couplings lay typically 10% from the measured ones, but small ones can be far off, and in four salts with nearly degenerate d orbitals Fe's Mössbauer splittings were mostly 1.6 to 3 times too large."}, "notes": ["The gradients are for atoms at rest. Vzz is the tensor's principal value of largest size. A coupling is the size of eQVzz/h, for the isotope's tabulated quadrupole moment Q (Stone, IAEA, INDC(NDS)-0833, 2021). A site's number counts its element's sites in the structure's order."], "caution": "Some of these results are doubtful; see the notes after them.", "structure": {"cell": {"a": 8.341, "c": 10.143}, "sites": [["Ni", "3a", 0, 0, 0], ["Ni", "9b", 0.0004, 0.4958, 0.9956], ["As", "9b", 0.0893, 0.4167, 0.7891], ["Se", "3a", 0, 0, 0.376], ["Se", "3a", 0, 0, 0.615], ["Se", "9b", 0.0089, 0.7555, 0.8695]], "relaxed_in": "r²SCAN", "starting_structure": "a calculated one, made by putting other elements into a structure from the Materials Project or the Crystallography Open Database and relaxing it with the learned potential PET-OMat"}, "values": {"sites": {"Ni1": {"Vzz_1e21_V_per_m2": -2.05, "asymmetry": 0.36, "isotope": "61Ni", "quadrupole_coupling_size_MHz": 8.04, "highest_NQR_line_MHz": 4.1}, "Ni2": {"Vzz_1e21_V_per_m2": -2.19, "asymmetry": 0.6, "isotope": "61Ni", "quadrupole_coupling_size_MHz": 8.56, "highest_NQR_line_MHz": 4.53}, "As": {"Vzz_1e21_V_per_m2": 19.5, "asymmetry": 0.12, "Vzz_axis": "towards a neighbouring Se", "isotope": "75As", "quadrupole_coupling_size_MHz": 146, "highest_NQR_line_MHz": 73.4}, "Se1": {"Vzz_1e21_V_per_m2": 31.1, "asymmetry": 0.08}, "Se2": {"Vzz_1e21_V_per_m2": 32.7, "asymmetry": 0.03}, "Se3": {"Vzz_1e21_V_per_m2": 14.1, "asymmetry": 0.17}}}, "ground_state": {"method": "r²SCAN", "program": "our DFT code", "energy_above_hull_meV_per_atom": 21, "magnetic_order": "ferrimagnetic", "kind_of_order_is_decided_in_this_method": false}, "notes_on_the_results": {"notes": ["Among the atoms of As, Vzz lies along 3 different directions.", "By Löwdin's projections, As's p orbital along the axis of Vzz holds 0.90 electrons, and the two across it 1.24 each on average. These counts move charge from anions to cations, so they compare only between sites with like neighbours, and to about 0.03 electron. In our tests such counts followed large changes of a gradient, but not always those of about 10%.", "The gradient at Ni1 and Ni2 is less sure than the known error says. In our repeats of gradients over 0.3 × 10²¹ V/m² that passed our other checks, our DFT code's and VASP's sizes differed by over a quarter at 17 of 48 sites of Ni and 12 of 44 of Ir, against 4% of all others.", "At Ni1, Ni2, Se1, Se2 and Se3, a coarser mesh of k-points may change the gradient by up to a quarter, or by 0.04 × 10²¹ V/m² where it is small.", "The gradients are those of the magnetic state, whose order, uneven filling of the orbitals or slight distortion can give a site a gradient or an asymmetry that the structure's symmetry forbids. Where it makes a site's atoms differ, the largest is given. Vzz runs from +18.6 to +19.5 at As, from −2.19 to −1.55 at Ni2 and from +13.7 to +14.1 at Se3. An NQR line leaves out the hyperfine field of that order, which would split it.", "The remaining notes are on the crystal's structure and ground state.", "The magnetic order is undecided, since most of the net moment is that of Ni spins, alone or in chains or layers, on which the other spins' couplings largely cancel, and no order was obtained that differs only in that these alternate. Only some starts reach its moments, and DFT often gives such a metal moments that the real one lacks, so this one's may not be real."]}, "run_times": {"this_property": ["Our DFT code, r²SCAN single point with electric field gradients, 2 runs (12 atoms, spin-polarised): 3.8 min (432 k-points) and 12 min (896 k-points) on 16 vCPUs (AMD EPYC).", "Our DFT code, r²SCAN single point (12 atoms, 432 k-points, spin-polarised): 6.5 min on 16 vCPUs (AMD EPYC).", "Together these used 5.9 vCPU-hours."]}}